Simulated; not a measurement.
{"formula": "AgAuTeSe3", "space_group": "P2_1/m", "property": "Seebeck coefficient against doping and temperature", "of": {"carriers": "electrons"}, "method": {"name": "Boltzmann equation at a constant relaxation time, on HSE06's bands with spin–orbit coupling, as our own script fitted them to its levels and r²SCAN's", "program": "The DFT code and BoltzTraP2 26.3.1", "known_error": "In our tests on five undoped semimetals at 300 K, it had the wrong sign in two, and missed the measured coefficients by 8 to 79 μV/K, while it gave another, Fe₂VAl, a false gap of about 1 eV. In later tests with the DFT code on ScAs and WSi₂, whose bands overlap by over 1 eV, it had the right signs, and missed their small coefficients by up to 7 μV/K. In our tests on 16 doped crystals with gaps under 1 eV in r²SCAN, it missed 66 measured coefficients by 20 μV/K in the median, and nine in ten by under 70."}, "notes": ["BoltzTraP2 interpolated the bands from 245 k-points that symmetry leaves distinct, and misses further points near the edges by about 2 meV.", "Each mass is that of one parabolic band with as many electrons and the same conductivity or Seebeck coefficient. Those are of the electrons alone, and count the undoped crystal's own among them.", "The values without an axis are for grains of all orientations side by side. In so low a symmetry the axes are the conductivity's principal ones, which are found anew at each doping and temperature.", "While one sign of carrier conducts, the coefficient depends on how the relaxation time changes with energy, and not on its length. The second set of values has scattering in proportion to the density of states, which in doped crystals missed measurements by more, nearly always falling short, and sometimes had the wrong sign.", "Doping only moves the Fermi level in the static crystal's bands, which is crude at 10²¹ per cm³. Phonon drag and polarons are left out, and whether the crystal can be so doped or so heated isn't calculated.", "The remaining notes are on the crystal's structure and ground state.", "r²SCAN+rVV10 puts Cu's and Ag's filled d levels too high, so such a compound's gap is typically 0.6 to 1.1 eV too narrow, and can close."], "caution": "Some of these results are doubtful; see the notes after them.", "structure": {"cell": {"a": 4.437, "b": 7.856, "c": 8.646, "beta": 96.69}, "sites": [["Ag", "2e", 0.4893, 0.25, 0.6482], ["Au", "2a", 0, 0, 0], ["Te", "2e", 0.3828, 0.25, 0.9502], ["Se", "2e", 0.3977, 0.25, 0.35], ["Se", "4f", 0.0628, 0.0102, 0.2923]], "relaxed_in": "r²SCAN+rVV10", "starting_structure": "a calculated one, made by putting other elements into a structure from the Materials Project or the Crystallography Open Database and relaxing it with the learned potential PET-OMat"}, "values": {"net_doping_per_cm3": [1e+18, 1e+19, 1e+20, 1e+21], "seebeck_coefficient_microvolt_per_K": {"300 K": [-376, -190, -69, -37], "600 K": [-108, -276, -150, -68], "900 K": [-15, -160, -210, -94]}, "seebeck_coefficient_with_scattering_by_density_of_states_microvolt_per_K": {"300 K": [-325, -145, -13, 4], "600 K": [-118, -203, -51, -5], "900 K": [-18, -106, -91, -12]}, "seebeck_coefficient_by_axis_microvolt_per_K": {"best conducting": {"300 K": [-376, -189, -65, -43], "600 K": [-282, -282, -140, -74], "900 K": [-179, -265, -205, -98]}, "second": {"300 K": [-374, -188, -66, -36], "600 K": [119, -260, -187, -70], "900 K": [132, -35, -239, -98]}, "third": {"300 K": [-378, -196, -89, -21], "600 K": [-29, -271, -142, -45], "900 K": [59, -76, -192, -72]}}, "conductivity_over_relaxation_time_1e18_per_ohm_m_s": {"300 K": [0.082, 0.8, 7.1, 50], "600 K": [0.24, 0.77, 6.7, 47], "900 K": [1.1, 1.2, 6.1, 43]}, "conductivity_over_relaxation_time_by_axis_1e18_per_ohm_m_s": {"best conducting": {"300 K": [0.16, 1.5, 13, 81], "600 K": [0.34, 1.4, 12, 77], "900 K": [1.3, 1.9, 11, 72]}, "second": {"300 K": [0.052, 0.51, 4.2, 44], "600 K": [0.2, 0.48, 4.0, 40], "900 K": [1.1, 1.0, 4.1, 36]}, "third": {"300 K": [0.037, 0.37, 3.7, 26], "600 K": [0.17, 0.41, 4.0, 23], "900 K": [0.79, 0.83, 3.5, 20]}}, "undoped_seebeck_coefficient_microvolt_per_K": {"300 K": 2, "600 K": 10, "900 K": 4}, "undoped_seebeck_coefficient_with_scattering_by_density_of_states_microvolt_per_K": {"300 K": -26, "600 K": -32, "900 K": -5}, "undoped_seebeck_coefficient_by_axis_microvolt_per_K": {"best conducting": {"300 K": -337, "600 K": -196, "900 K": -161}, "second": {"300 K": 379, "600 K": 224, "900 K": 148}, "third": {"300 K": 49, "600 K": 66, "900 K": 71}}, "undoped_conductivity_over_relaxation_time_1e18_per_ohm_m_s": {"300 K": 0.0053, "600 K": 0.22, "900 K": 1.1}, "undoped_conductivity_over_relaxation_time_by_axis_1e18_per_ohm_m_s": {"best conducting": {"300 K": 0.0066, "600 K": 0.28, "900 K": 1.3}, "second": {"300 K": 0.0055, "600 K": 0.23, "900 K": 1.1}, "third": {"300 K": 0.0038, "600 K": 0.17, "900 K": 0.8}}, "undoped_carriers_of_each_sign_per_cm3": {"300 K": 3.2e+16, "600 K": 1.5e+18, "900 K": 8e+18}, "fermi_level_above_the_conduction_band_bottom_eV": {"300 K": [-0.05, 0.02, 0.17, 0.42], "600 K": [-0.12, -0.03, 0.14, 0.4], "900 K": [-0.13, -0.09, 0.09, 0.38]}, "conductivity_mass_in_electron_masses": {"300 K": [0.35, 0.35, 0.4, 0.56], "600 K": [0.38, 0.38, 0.42, 0.6], "900 K": [0.43, 0.43, 0.47, 0.66]}, "seebeck_mass_in_electron_masses": {"300 K": [0.41, 0.41, 0.51, 1.2], "600 K": [0.48, 0.49, 0.66, 1.2], "900 K": [0.65, 0.66, 0.79, 1.1]}, "highest_power_factor_over_relaxation_time_1e10_W_per_m_K2_s": {"300 K": 8.8, "600 K": 26, "900 K": 42}, "doping_at_that_power_factor_per_cm3": {"300 K": 4e+20, "600 K": 5e+20, "900 K": 5e+20}, "seebeck_coefficient_at_that_power_factor_microvolt_per_K": {"300 K": -57, "600 K": -97, "900 K": -126}, "with_a_coefficient_of_at_least_100_microvolt_per_K": {"highest_power_factor_over_relaxation_time_1e10_W_per_m_K2_s": {"300 K": 3.1, "600 K": 26}, "doping_at_that_power_factor_per_cm3": {"300 K": 2e+19, "600 K": 4e+20}, "seebeck_coefficient_at_that_power_factor_microvolt_per_K": {"300 K": -133, "600 K": -101}}, "gap_of_these_bands_eV": 0.28}, "ground_state": {"method": "r²SCAN+rVV10", "program": "dft", "energy_above_hull_meV_per_atom": 36, "magnetic_order": "none"}, "notes_on_the_results": {"notes": ["The bands are r²SCAN's, corrected by a fit to HSE06's own levels at 39 k-points. Near the edges the fit misses a point that is left out of it by about 5 meV, on average.", "The bands have a gap of 0.28 eV, against an overlap of 0.04 eV in r²SCAN with spin–orbit coupling. HSE06 was made self-consistent on a thin k-mesh, which can widen a narrow gap by about 0.05 eV.", "Within 0.3 eV of their bottom, the conduction bands have minima at Γ (one valley), at the zone-boundary point k = (0.5, 0.5, 0) (one valley, shared by 2 bands, 0.21 eV higher) and at the zone-boundary point k = (0.5, 0, 0) (one valley, 0.27 eV higher). Here k is in the reciprocal axes of the conventional cell. Valleys with a barrier of under 15 meV between them count as one.", "If the real crystal has a gap, even HSE06 may leave it too narrow or closed, since the structure was relaxed without one, which can move the bonds that set it.", "The undoped crystal's own electrons and holes change the coefficient by 10 μV/K or more up to 10¹⁹ per cm³ at 600 K and up to 10¹⁹ at 900 K, and the second set's often at heavier doping and lower temperature too. Those values hang on the gap, and on giving electrons and holes the same relaxation time.", "The undoped values hang on the gap, and the coefficient above all on the assumption that electrons and holes have the same relaxation time. At 300, 600 and 900 K the two sets disagree even in its sign, so the bands alone don't settle it. At 300 K they hold only for a perfect crystal, since a real one's defects can outnumber so few carriers.", "The highest power factor is sought among the dopings of 10¹⁷ to 10²¹ per cm³ that give the coefficient the carriers' own sign, and leave the Fermi level within 0.5 eV of the gap. At 300 and 600 K its coefficient is under 100 μV/K in size, so the carriers' own conduction of heat would leave a poor thermoelectric."]}, "run_times": {"this_property": ["r²SCAN single point, 2 runs (12 atoms): 9 s (45 k-points) and 44 s (300 k-points) on 4 vCPUs (Intel Xeon 6975P-C).", "r²SCAN single point with band energies, 2 runs (12 atoms, 160 k-points): 22 s (bands at 10 k-points) and 40 s (bands at 248 k-points) on 4 vCPUs (AMD EPYC).", "r²SCAN+SOC single point with band energies, 6 runs (12 atoms, 192 k-points): from 71 s (bands at 9 k-points) to 2.5 min (bands at 71 k-points) on 16 vCPUs (Intel Xeon), summing to 12 min.", "Gaussian-process model of a hybrid's correction to the bands, 3 runs: 1 to 2 s each on 4 vCPUs (AMD EPYC), summing to 4 s.", "HSE06+SOC single point with band energies, 4 runs (12 atoms, 16 k-points, light settings): from 72 s (bands at 6 k-points) to 4.2 min (bands at 9 k-points) on 32 vCPUs (Intel Xeon), summing to 8.9 min.", "BoltzTraP2, band interpolation and Boltzmann transport (12 atoms, 6 bands, 245 irreducible k-points): 5 s on 4 vCPUs (AMD EPYC).", "BoltzTraP2, band interpolation and search for valleys (12 atoms, 6 bands, 245 irreducible k-points): 4 s on 4 vCPUs (AMD EPYC).", "Together these used 8.0 vCPU-hours."]}}